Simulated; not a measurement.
{"formula": "Al2SnCl8", "space_group": "C2/c", "property": "orbital make-up of the electronic states", "method": {"name": "r²SCAN+rVV10, with Löwdin's projections of the states", "program": "our DFT code", "known_error": "In our tests on 61 crystals, our DFT code and VASP agreed within 0.05 eV on a centre and 1 point on a share nine times in ten, but another choice of orbitals often changes a share by 10 to 60% of itself, and typically moves a centre by 0.1 eV, or by 0.3 for an early metal's d and 0.7 for a metal's p."}, "notes": ["Our DFT code projects the states on free atoms' orbitals, made orthogonal by Löwdin's method, and our own script averages over energy, so counts and shares are approximate.", "A shell's centre is the mean energy of the middle 80% of its filled states, over all its element's atoms, and its marks are the means around their 10% and 90% points. Its count includes its share of the bonds, so a formally empty shell has one too.", "Energies are from the valence-band top, and states are counted down to −17 eV. A shell may have gaps between its marks, so its centre is a mean and needn't be a level. Weight in a distant band can pull a mark far out, and the centre too.", "The shares of the highest filled and the lowest empty state are means over any states that are degenerate with them. Those within 0.3 eV can differ, since a flatter band nearby can outweigh that state.", "The rest of the states lies in shells that aren't named, such as most elements' outer s, or in no orbital, as between the atoms.", "These states are calculated without spin–orbit coupling, which would split Sn 5p.", "The remaining notes are on the crystal's structure and ground state.", "The gap of a halide in r²SCAN+rVV10 is typically 25 to 35% too narrow, by our tests.", "With spin–orbit coupling a gap in r²SCAN+rVV10 is usually too narrow, so it needn't be nearer the real one than the gap without."], "values": {"filled_shells": {"Al 3p": {"electrons_per_atom": 1.4, "centre_eV": null, "lower_mark_eV": null, "upper_mark_eV": -2.2}, "Sn 5s": {"electrons_per_atom": 2.0, "centre_eV": -4.06, "lower_mark_eV": -6.0, "upper_mark_eV": -0.1}, "Sn 5p": {"electrons_per_atom": 1.2, "centre_eV": null, "lower_mark_eV": null, "upper_mark_eV": -1.7}, "Cl 3p": {"electrons_per_atom": 5.4, "centre_eV": -1.97, "lower_mark_eV": -4.0, "upper_mark_eV": -0.8}}, "shares_within_0.3_eV_of_the_valence_band_top_percent": {"Cl 3p": 69, "Sn 5s": 28, "Al 3p": 1, "Sn 5p": 1, "the rest": 1}, "shares_within_0.3_eV_of_the_conduction_band_bottom_percent": {"Sn 5p": 73, "Cl 3p": 13, "Al 3p": 4, "the rest": 10}, "shares_of_the_highest_filled_state_percent": {"Cl 3p": 70, "Sn 5s": 28, "the rest": 1}, "shares_of_the_lowest_empty_state_percent": {"Sn 5p": 64, "Al 3p": 9, "Cl 3p": 7, "the rest": 20}}, "structure": {"cell": {"a": 19.161, "b": 6.943, "c": 12.338, "beta": 132.13}, "sites": [["Al", "8f", 0.0977, 0.22, 0.1819], ["Sn", "4e", 0, 0.6074, 0.25], ["Cl", "8f", 0.0482, 0.3014, 0.4462], ["Cl", "8f", 0.1346, 0.2203, 0.0523], ["Cl", "8f", 0.1248, 0.0576, 0.7756], ["Cl", "8f", 0.1727, 0.4451, 0.3443]], "relaxed_in": "r²SCAN+rVV10", "starting_structure": "a calculated one from the Alexandria database"}, "ground_state": {"method": "r²SCAN+rVV10", "program": "our DFT code", "energy_above_hull_meV_per_atom": 10, "magnetic_order": "none"}, "notes_on_the_results": {"notes": ["Part of Al 3p lies far down, among the s bands, which pull its lower mark down to −14.4 eV, and can pull its centre too, which comes out at −7.79 eV, so neither is given as a value.", "Part of Sn 5p lies far down, among the s bands, which pull its lower mark down to −14.5 eV, and can pull its centre too, which comes out at −4.20 eV, so neither is given as a value."]}, "run_times": {"this_property": ["Our DFT code, r²SCAN+rVV10 single point with density of states (22 atoms, 4×4×4 k-mesh, 9×9×9 k-mesh for the density of states): 2.3 min on 16 vCPUs (Intel Xeon)."]}}